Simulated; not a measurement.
{"formula": "Sr2IrGa7", "space_group": "P-4m2", "property": "electric field gradients and quadrupole couplings", "method": {"name": "r²SCAN", "program": "dft", "known_error": "These runs use's own PAW data, which differ from the ground state's."}, "notes": ["The gradients are for atoms at rest. Vzz is the tensor's principal value of largest size. A coupling is the size of eQVzz/h, for the isotope's tabulated quadrupole moment Q (Stone, IAEA, INDC(NDS)-0833, 2021). A site's number counts its element's sites in the structure's order.", "Spin–orbit coupling is left out, which can move the gradients at and beside Ir. In our tests it moved some heavy elements' by next to nothing, and Bi's in Bi₂Se₃ by over half."], "caution": "Some of these results are doubtful; see the notes after them.", "structure": {"cell": {"a": 4.292, "c": 10.919}, "sites": [["Sr", "2g", 0, 0.5, 0.2462], ["Ir", "1a", 0, 0, 0], ["Ga", "1b", 0.5, 0.5, 0], ["Ga", "1c", 0.5, 0.5, 0.5], ["Ga", "1d", 0, 0, 0.5], ["Ga", "2g", 0, 0.5, 0.6365], ["Ga", "2g", 0, 0.5, 0.8736]], "relaxed_in": "r²SCAN", "starting_structure": "a calculated one from the Alexandria database"}, "values": {"sites": {"Sr": {"Vzz_1e21_V_per_m2": -1.98, "asymmetry": 0.45, "isotope": "87Sr", "quadrupole_coupling_size_MHz": 14.6, "highest_NQR_line_MHz": 2.4}, "Ir": {"Vzz_1e21_V_per_m2": -15.8, "asymmetry": 0.0, "Vzz_axis": "along c", "isotope": "191Ir", "quadrupole_coupling_size_MHz": 312, "highest_NQR_line_MHz": 156}, "Ga1": {"Vzz_1e21_V_per_m2": -3.05, "asymmetry": 0.0, "isotope": "69Ga", "quadrupole_coupling_size_MHz": 12.6, "highest_NQR_line_MHz": 6.3}, "Ga2": {"Vzz_1e21_V_per_m2": -5.6, "asymmetry": 0.0, "isotope": "69Ga", "quadrupole_coupling_size_MHz": 23.2, "highest_NQR_line_MHz": 11.6}, "Ga3": {"Vzz_1e21_V_per_m2": -5.42, "asymmetry": 0.0, "isotope": "69Ga", "quadrupole_coupling_size_MHz": 22.4, "highest_NQR_line_MHz": 11.2}, "Ga4": {"Vzz_1e21_V_per_m2": -1.32, "asymmetry": 0.12, "isotope": "69Ga", "quadrupole_coupling_size_MHz": 5.46, "highest_NQR_line_MHz": 2.74}, "Ga5": {"Vzz_1e21_V_per_m2": -6.04, "asymmetry": 0.32, "isotope": "69Ga", "quadrupole_coupling_size_MHz": 25.0, "highest_NQR_line_MHz": 12.7}}}, "ground_state": {"method": "r²SCAN", "program": "dft", "energy_above_hull_meV_per_atom": 82, "magnetic_order": "none"}, "notes_on_the_results": {"notes": ["By Löwdin's projections in the DFT code, Ir's d orbitals hold 8.13 electrons, and dxy + dx²−y² − (dxz + dyz)/2 − dz² is −0.05, with z along the axis of Vzz. These counts move charge from anions to cations, so they compare only between sites with like neighbours, and to about 0.03 electron. A positive imbalance makes Vzz more positive, but uneven p orbitals, which aren't counted, often outweigh it.", "The gradient at Ir is less sure than the known error says.", "At Sr, Ga1, Ga2, Ga3, Ga4 and Ga5, a coarser mesh of k-points may change the gradient by up to a quarter, or by 0.04 × 10²¹ V/m² where it is small."]}, "run_times": {"this_property": ["r²SCAN single point with electric field gradients (10 atoms, 1,960 k-points): 3.3 min on 4 vCPUs (Intel Xeon).", "r²SCAN single point with electric field gradients on a coarser k-mesh as a check (10 atoms, 968 k-points): 51 s on 4 vCPUs (Intel Xeon).", "r²SCAN single point (10 atoms, 432 k-points): 64 s on 4 vCPUs (Intel Xeon).", "Together these used 21 vCPU-minutes."]}}